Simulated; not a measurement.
{"series": "Atoms on a site of S, beside another of the same across the layer, in monolayer SnS₂", "what_changes": "what is put in", "about": "These values are gathered from the members' own records, and the series may have further members that aren't given here. A pair of members is compared in the methods that have both. The methods disagree on it if two put it in opposite orders, each by more than any stated margin, and it's otherwise too close to tell if one is within that margin. Signs are counted likewise. A percentage is null where the mean size is within the margin. Agreement between methods doesn't show that they're right.", "quantities": [{"quantity": "the neutral defect's formation energy, with every element from its own phase, in eV", "methods_and_checks": ["Plane-wave DFT, of single defects or pairs in free-standing monolayers, in cells of 72 to 252 sites at Γ, with no spin–orbit coupling. Each charge's lowest shape and spin was searched for, and charged cells are corrected to a lone defect. HSE06, r²SCAN+rVV10 and rev-vdW-DF2 are relaxed on their own lattices. The screened hybrid, whose exact exchange follows the sheet's screening, is a single point on HSE06's structure. X_Y is X on a site of Y, v a vacancy, ad an adatom and i an interstitial. The levels missed their lab check, by about 15% of the gap against 12 that were measured on substrates, and ordered those no better than chance. HSE06's type of doping was right in 24 of 26 cases. No formation energy was checked against a measurement."], "members": [{"member": "C_S–C_S(across)", "note": "At the charge 0, r²SCAN+rVV10 has another shape or spin than HSE06, and rev-vdW-DF2 starts from that. At the charge 0 the same atoms were 0.8 eV lower as another defect, in HSE06, which isn't counted.", "HSE06": 6.4, "r²SCAN+rVV10": 6.75, "rev-vdW-DF2": 6.17}, {"member": "N_S–N_S(across)", "note": "At the charge 0 the same atoms were 3.6 eV lower as another defect, in HSE06, which isn't counted.", "HSE06": 5.95, "r²SCAN+rVV10": 5.63, "rev-vdW-DF2": 5.11}, {"member": "O_S–O_S(across)", "HSE06": -2.62, "r²SCAN+rVV10": -3.14, "rev-vdW-DF2": -3.08}, {"member": "Cl_S–Cl_S(across)", "HSE06": -0.27, "r²SCAN+rVV10": -0.69, "rev-vdW-DF2": -1.1}], "agreement": {"margin": 0.1, "all methods": {"on_each_member's_sign": {"agree": 4, "disagree": 0}, "on_each_pair's_order": {"agree": 6, "disagree": 0}}, "r²SCAN+rVV10 against HSE06": {"on_each_member's_sign": {"agree": 4, "disagree": 0}, "on_each_pair's_order": {"agree": 6, "disagree": 0}, "mean_difference": -0.228, "mean_absolute_difference_as_percent_of_the_mean_size": 10.6, "mean_absolute_difference_in_changes_between_members_as_percent_of_their_mean_size": 8.1}, "rev-vdW-DF2 against HSE06": {"on_each_member's_sign": {"agree": 4, "disagree": 0}, "on_each_pair's_order": {"agree": 6, "disagree": 0}, "mean_difference": -0.59, "mean_absolute_difference_as_percent_of_the_mean_size": 15.5, "mean_absolute_difference_in_changes_between_members_as_percent_of_their_mean_size": 6.6}}}, {"quantity": "the (+1/0) level, in eV above the middle of each method's own gap"}, {"quantity": "the (0/-1) level, in eV above the middle of each method's own gap"}]}